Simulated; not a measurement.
{"formula": "WCl4", "space_group": "C2/m", "property": "relaxed structure and ground state", "method": {"name": "PBEsol", "program": "VASP 6.6.1", "in_general": "The crystal is relaxed with density functional theory in VASP, a plane-wave PAW code, using PBEsol, a GGA functional, with spin. DFT starts from a learned potential's guess (PET-MAD or PET-OMat) where that lies near the starting structure, and from the starting structure too where the guess goes far. A few collinear magnetic orders are tried wherever a moment survives, and the relaxation keeps the starting symmetry unless such an order lowers it. All this is at 0 K, for perfectly ordered crystals, without zero-point energy, spin–orbit coupling, a Hubbard U or long-range dispersion forces. VASP gives the energies, forces and stresses, and our own optimiser moves the atoms and the cell, with the stress corrected for the finite cutoff."}, "structure": {"cell": {"a": 12.241, "b": 6.402, "c": 8.37, "beta": 130.84}, "sites": [["W", "4g", 0, 0.2059, 0], ["Cl", "4i", 0.2097, 0, 0.1813], ["Cl", "4i", 0.3252, 0, 0.8487], ["Cl", "8j", 0.0203, 0.2379, 0.2902]], "relaxed_in": "PBEsol", "starting_structure": "a calculated one from the Materials Project", "before_relaxation": {"space_group": "C2/m", "cell": {"a": 12.186, "b": 6.467, "c": 8.289, "beta": 130.82}, "sites": [["W", "4g", 0, 0.2036, 0], ["Cl", "4i", 0.212, 0, 0.1833], ["Cl", "4i", 0.3233, 0, 0.8472], ["Cl", "8j", 0.0216, 0.2383, 0.295]]}}, "values": {"volume_Å3_per_atom": 24.81, "density_g_per_cm3": 4.36, "formation_energy_eV_per_atom": -0.926, "band_gap_eV": 0.23, "least_direct_gap_eV": 0.3, "magnetic_order": "none"}, "notes_on_the_results": {"notes": ["Relaxed WCl₄: space group C2/m, 10 atoms in the primitive cell, 24.81 Å³ per atom, 4.36 g/cm³", "Neighbours: W has 6 Cl (2 at 2.28, 2 at 2.35 and 2 at 2.49 Å) and 1 W at 2.64 Å [WCl₆ octahedron, angles 82 to 112°]. Cl1 has 2 W at 2.35 Å (68° apart). Cl2 has 2 W at 2.49 Å (98° apart). Cl3 has 1 W at 2.28 Å.", "The strongest bonds, judged by their lengths, form chains, and the shortest contact between those is Cl–Cl at 3.68 Å.", "Formation energy: −0.926 eV per atom, from bcc W (space group Im-3m) and Cl₂ molecules.", "Magnetism: no moments. No lower state came from starting with parallel or opposed spins.", "Band gap (PBEsol): 0.23 eV, indirect, from a point near k = (0, 0.73, 0) to the zone-boundary point k = (0, 0, 0.5). The least direct gap is 0.30 eV, at a point near k = (0, 0.7, 0). Here k is in the reciprocal axes of the conventional cell."]}, "run_times": {"this_calculation": ["VASP, PBEsol single point, 4 runs (10 atoms): from 27 s (45 k-points, light settings) to 99 s (128 k-points) on 16 vCPUs, summing to 3.5 min.", "The learned potential PET-OMat, finite-difference Hessian to precondition DFT's relaxation, 2 runs (10 atoms): 10 to 11 s each on 4 vCPUs (AMD EPYC).", "VASP, PBEsol relaxation, 2 runs (10 atoms): 1.9 min (45 k-points, 6 steps) and 2.1 min (100 k-points, 3 steps) on 16 vCPUs (Intel Xeon).", "VASP, PBEsol single point with band energies (10 atoms, 100 k-points, bands at 249 k-points): 2.2 min on 16 vCPUs (Intel Xeon).", "Together these used 2.6 vCPU-hours."]}}